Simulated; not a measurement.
{"step": "NO* → N* + O*", "face": "RuAl(100)", "about": "Part of a network of reactions for the thermal atomic layer deposition of RuAl on itself. The slab was cut from the crystal at rev-vdW-DF2's lattice (a = 2.993 Å), and is 8.8 Å thick, with its lowest 57% of atoms held and Al outermost. In rev-vdW-DF2 it had the lowest surface energy of 8 endings of 5 low-index faces that aren't polar, each in its smallest cell, at chemical potentials midway between those of the film's equilibria with its two neighbouring solids. In rev-vdW-DF2's tests of this slab with Cl, CO and an adatom, a finer k-mesh than the energies' moved an energy of adsorption by up to 0.02 eV (0.9%), a wider cell (where the site was the same) by 0.02 eV (0.9%), and more held layers by 0.02 eV (1.2%), where the percentages are of those energies' mean size.", "method": "Plane-wave PAW DFT in our DFT code. rev-vdW-DF2 made the structures and vibrations, from starts that learned potentials proposed, and r²SCAN+rVV10, optB88-vdW and RPBE are single points on those structures. optB88-vdW is close kin to rev-vdW-DF2, so their agreement shows little, and RPBE has no dispersion, so it binds large fragments too weakly. A star marks what is adsorbed. Each fragment is alone in its cell on a clean face, where a film that grows is crowded and rough. Energies are electronic, with no zero-point energy unless they say so. The slab is Al48Ru36, with its lowest 48 atoms held, in a cell of 1.07 nm² by 22.5 Å, with a dipole correction. Its k-mesh is 2×2 shifted for structures and 3×3 for energies, which are extrapolated from a Gaussian smearing of 0.2 eV. Each energy had a search for lower electronic states. rev-vdW-DF2's also tested for a magnet, and the other methods have spin only where it found one. Wavenumbers are with the slab held still, so by the reduced mass the stretch of a bond to one of its atoms is too low, by up to about half where that atom is much the lighter. Reactants and products are each at their lowest found, and apart, from runs that aren't among those timed here. Atoms count as bonded within 1.22 times the sum of their covalent radii plus 0.1 Å, and hollows of different stacking aren't told apart.", "search": "The learned potential PET-MAD began 18 scans and 40 guesses with the bonds half made, and refined the lowest, which it also tried at 24 other places. Another learned potential climbed from 32 copies of the lowest tops. DFT tried 1 of the lowest paths, and a lower one may exist. Moves between sites and conformers are taken to be faster than the step. One calculator jumped between all these structures, which is the likely cause of any warning on its trajectory's energy.", "known_errors": ["Against 15 barriers of small molecules on Ru, Rh, Ir and NiAl, derived from measurements (three are those of functionals that match molecular beams, one of them RPBE), the mean absolute error was 0.41 eV (46% of the mean size) in rev-vdW-DF2, 0.50 (55%) in r²SCAN+rVV10, 0.35 (39%) in optB88-vdW and 0.16 (18%) in RPBE. On average rev-vdW-DF2 put the 7 from the gas 0.56 eV (77%) too low, the 5 splittings on the surface 0.29 eV (31%) too low and the 3 recombinations 0.28 eV (22%) too high. In rev-vdW-DF2, 29 differences between them of over 0.2 eV (0.87 on average) were 58% off, and 86% had the right sign. So rev-vdW-DF2 missed our pass mark (0.2 eV and 25%, with differences under 50% off and 85% right in sign). RPBE met it. Trends between faces are barely tested. No measured case had a halogen, a precursor or a large ligand, or was on Mo or a silicide.", "A random 162 steps were searched again on PET-MAD alone, about three times as hard and from another seed. In rev-vdW-DF2 its top was over 0.1 eV lower (about 14% of a typical barrier) in 24, and that much higher in 11. Only 10 of the lower ones were converged saddles that lead to the products, and those were at most 0.5 eV lower.", "As a test of the program alone, VASP made r²SCAN+rVV10 single points on the same structures for 1099 steps of smaller fragments without spin. Its barriers differed from our DFT code's by a mean 0.004 eV (0.6% of their mean size), and by at most 0.03."], "outcome": "The top is a saddle that was converged on DFT's forces, with a negative curvature along its mode. DFT relaxations from its two sides gave the structures before and after it. Those could stop at 0.05 eV/Å, so either may be a shelf and no true minimum.", "top_above_the_reactants_eV": {"rev-vdW-DF2": 0.02, "r²SCAN+rVV10": 0.05, "optB88-vdW": 0.0, "RPBE": 0.03, "range": "0.05 eV, of values near zero (0.05 eV without RPBE)"}, "reaction_energy_eV": {"rev-vdW-DF2": -1.79, "r²SCAN+rVV10": -1.76, "optB88-vdW": -1.89, "RPBE": -1.87, "range": "0.13 eV, 7% of their mean size (0.13 eV without RPBE)", "signs": "agree"}, "rates": {"about": "By transition-state theory, at kT/h over the highest in free energy of the top and the two sides, with no tunnelling, diffusion or count of equivalent paths. Where two fragments meet, a constant is per site, and is to be multiplied by both coverages. The adsorbate's atoms vibrate harmonically on a rigid slab, with imaginary modes and those under 50 cm⁻¹ raised to that, which understates the entropy of what is loosely bound.", "°C": [200, 300, 400], "forward": {"rev-vdW-DF2_zero_point_change_to_the_top_eV": -0.03, "rev-vdW-DF2_prefactor_over_the_top_at_300_°C_per_s": "7.3e+12", "log10_rate_constant_per_s": {"rev-vdW-DF2": [12.9, 12.9, 12.9], "r²SCAN+rVV10": [12.6, 12.6, 12.7], "optB88-vdW": [13.0, 13.1, 13.1], "RPBE": [12.8, 12.8, 12.8], "range": [0.4, 0.5, 0.4], "range_without_RPBE": [0.4, 0.5, 0.4]}}, "backward": {"rev-vdW-DF2_zero_point_change_to_the_top_eV": -0.01, "rev-vdW-DF2_prefactor_over_the_top_at_300_°C_per_s": "2.9e+12", "log10_rate_constant_per_s": {"rev-vdW-DF2": [-6.8, -3.4, -1.0], "r²SCAN+rVV10": [-6.7, -3.3, -1.0], "optB88-vdW": [-7.7, -4.1, -1.6], "RPBE": [-7.7, -4.2, -1.7], "range": [1.0, 0.9, 0.7], "range_without_RPBE": [1.0, 0.8, 0.6]}}}, "in_rev-vdW-DF2": {"apart": {"NO*": "N to 2 Al and 1 Ru; O to 2 Al", "N*": "N to 4 Al and 1 Ru", "O*": "O to 2 Al"}, "along_the_path": {"before": {"eV_against_the_top_on_the_structures_mesh": -0.02, "parting_N1–O2_Å": 1.57, "bonded": "N to 2 Al and 1 Ru; O to 2 Al"}, "top": {"eV_against_the_top_on_the_structures_mesh": 0.0, "parting_N1–O2_Å": 1.72, "bonded": "N to 2 Al and 1 Ru; O to 2 Al"}, "after": {"eV_against_the_top_on_the_structures_mesh": -1.36, "parting_N1–O2_Å": 3.27, "bonded": "N to 2 Al and 2 Ru; O to 2 Al"}}, "at_the_top": {"bonds_to_the_slab_Å": {"N1–Al(s)": [1.89, 1.89], "N1–Ru(s)": [2.29], "O2–Al(s)": [1.91, 1.91]}, "own_bonds_Å": {"N1–O2": 1.72}, "bader_charge_e": -2.53, "bader_charges_e": {"N1": -1.35, "O2": -1.18}, "work_function_eV": {"clean": 3.36, "with_it": 3.82}, "d_band_centre_of_the_bonded_atoms_when_clean_eV": -1.24, "largest_move_of_a_slab_atom_Å": 0.17, "wavenumbers_cm-1": "264i 265 358 368 459 651", "structure_Å": "N1 0.00 0.00 0.80; O2 -0.90 -1.36 1.35; Ru(s) -0.31 -0.46 -1.42; Al(s) -0.79 1.58 0.10; Al(s) 1.76 -0.12 0.10; Al(s) -0.02 -2.50 0.10; Al(s) -2.30 -0.98 0.10"}}, "run_times": ["a search for a fragment's poses with the learned potential PET-MAD (86 atoms): 164 s on 16 vCPUs (AMD EPYC).", "a search for a step's saddles with the learned potential PET-MAD (86 atoms): 272 s on 16 vCPUs (AMD EPYC).", "rev-vdW-DF2 search for a saddle and its ends in our DFT code, with the learned potential PET-MAD choosing the steps (86 atoms): 352 s on 16 vCPUs (AMD EPYC).", "rev-vdW-DF2 relaxation of a slab in our DFT code (84 atoms): 28 s on 16 vCPUs (AMD EPYC).", "rev-vdW-DF2 single point on a slab in our DFT code, with a search for lower electronic states, 3 runs (84 to 86 atoms): 15 to 277 s each on 16 vCPUs (AMD EPYC).", "r²SCAN+rVV10 single point on a slab in our DFT code, with a search for lower electronic states, 2 runs (84 to 86 atoms): 132 to 144 s each on 16 vCPUs (AMD EPYC).", "optB88-vdW single point on a slab in our DFT code, with a search for lower electronic states, 2 runs (84 to 86 atoms): 25 to 38 s each on 16 vCPUs (AMD EPYC).", "RPBE single point on a slab in our DFT code, with a search for lower electronic states, 2 runs (84 to 86 atoms): 26 to 30 s each on 16 vCPUs (AMD EPYC).", "searches for saddles and their ends with a learned potential, and not DFT (86 atoms): 17 s on one shared H100.", "rev-vdW-DF2 force constants of an adsorbate by finite differences in our DFT code (86 atoms): 139 s on 16 vCPUs (AMD EPYC)."]}